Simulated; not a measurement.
{"formula": "Ca5MgTe6", "space_group": "C2/m", "property": "point defect", "of": {"defect": "interstitial Mg"}, "method": {"name": "HSE06 supercell at one k-point, with the atoms held where r²SCAN+rVV10 left them after a search in PBEsol, and corrected for its size", "program": "VASP 6.6.1, with our DFT code for the band gap and the permittivities, and pydefect 0.10.1 for the correction"}, "notes": ["Charges from +2 to 0 were calculated, in a supercell of 48 atoms whose images lie 11.8 Å apart. There, at one mean-value k-point, away from Γ, VASP relaxed seven defect structures with PBEsol, and then, with r²SCAN+rVV10, the best at each charge that the defect held. A relaxation stops, often at its first step in the second functional, once it is predicted to gain under 4 meV more in the first or 8 meV in the second, and that gain is counted. One that runs out of steps may have up to 50 meV left. The size correction (after Kumagai and Oba) uses a static permittivity of 13.2 to 13.5 by axis.", "Only its likeliest places were calculated, so a lower one may have been missed. Only the nearest neighbours are listed, so longer bonds may be left out.", "The remaining notes are on the crystal's structure and ground state.", "The gap in r²SCAN+rVV10 is typically 20 to 30% too narrow, by our tests.", "With spin–orbit coupling a gap in r²SCAN+rVV10 is usually too narrow, so it needn't be nearer the real one than the gap without."], "caution": "Some of these results are doubtful; see the notes after them.", "values": {"host_band_gap_eV": 2.37, "stable_charges": [2, 1, 0], "further_charges_may_be_stable": true, "transition_levels": [{"charges": "+2/+1", "above_valence_band_eV": 1.43, "below_conduction_band_eV": 0.94}, {"charges": "+1/0", "above_valence_band_eV": 2.21, "below_conduction_band_eV": 0.17}]}, "structure": {"cell": {"a": 7.693, "b": 13.328, "c": 7.691, "beta": 109.49}, "sites": [["Ca", "2a", 0, 0, 0], ["Ca", "4g", 0, 0.3307, 0], ["Ca", "4h", 0, 0.166, 0.5], ["Mg", "2d", 0, 0.5, 0.5], ["Te", "4i", 0.2592, 0, 0.7438], ["Te", "8j", 0.2425, 0.3384, 0.7435]], "relaxed_in": "r²SCAN+rVV10", "starting_structure": "a calculated one from the Alexandria database"}, "ground_state": {"method": "r²SCAN+rVV10", "program": "our DFT code", "energy_above_hull_meV_per_atom": 21, "magnetic_order": "none"}, "repeats": [{"of": "the study of a defect in HSE06", "report": ["Our DFT code repeated one HSE06 run for each charge that counts, on the structure that was picked from VASP's runs, with its own PAW files. Counting from the valence-band top, it has (+2/+1) at 1.43 eV (1.43 eV); (+1/0) at 2.20 eV (2.21 eV). VASP's values are in brackets. The gap, the step from the supercell's k-point to the true valence-band top and the permittivity weren't repeated. Our DFT code's orbitals weren't examined, so VASP's runs decide which states count.", "VASP finds no acceptor level, and the states that our DFT code repeated give none."], "run_times": {"this_calculation": ["Our DFT code, HSE06 single point, 4 runs (1 k-point): from 91 s (49 atoms, charged cell) to 4.1 min (49 atoms, spin-polarised, charged cell) on 16 vCPUs (Intel Xeon), summing to 10 min.", "pydefect, finite-size charge corrections, 2 runs: 2 s each on 4 vCPUs (Intel Xeon).", "Our DFT code, r²SCAN+rVV10 single point with band energies (12 atoms, 4×4×4 k-mesh, bands at 26 k-points): 16 s on 16 vCPUs (Intel Xeon).", "Together these used 2.8 vCPU-hours."]}}], "notes_on_the_results": {"notes": ["VASP then ran HSE06 on three of the defect's structures and on the perfect cell, with the atoms held. Those are the states that were stable in r²SCAN or might become so, and the hybrid hasn't tested any other charge. The valence-band top is the perfect cell's highest level, moved by r²SCAN's step from its k-point to the true top, and the gap of 2.4 eV is HSE06's by our DFT code. These values leave out spin–orbit coupling, which narrows the ground state's gap by 0.27 eV.", "As the Fermi level rises through the gap, the defect's charge goes from +2 to +1, then 0. (+2/+1) lies 1.43 eV above the valence-band top and 0.94 eV below the conduction-band bottom. (+1/0) lies 2.21 eV above the valence-band top and 0.17 eV below the conduction-band bottom. No negative state was found to be stable in the gap.", "Counting from the valence-band top, the study from r²SCAN+rVV10's energies, in the same gap, has (+2/+1) at 1.37 eV; (+1/0) at 2.30 eV.", "At a charge of +2, it has 4 Te at 2.67 to 2.79 Å, 3 Ca at 3.15 Å and 1 Mg at 3.20 Å. At a charge of +1, with one unpaired electron and 52% of the atoms' spin on two Mg, it has 3 Te at 2.71 Å and 1 Mg at 2.74 Å, and one Mg atom has moved 1.4 Å away from it. At a charge of 0, it has 1 Mg at 2.57 Å and 3 Te at 2.77 Å, and one Mg atom has moved 1.3 Å away from it.", "No run was made at a negative charge, since the search stops where PBEsol shows no level of the defect's own for more electrons, so such a state isn't ruled out."], "on_the_method": {"known_error": "This sort of defect wasn't checked systematically, but donors' levels deeper than 0.1 eV were 0.3 eV from measured ones on average, and anion vacancies' 0.5 eV."}}, "run_times": {"this_property": ["Our DFT code, r²SCAN single point, 2 runs (12 atoms): 12 s (3×3×3 k-mesh) and 20 s (5×5×5 k-mesh) on 4 vCPUs (AMD EPYC).", "Our DFT code, r²SCAN single point with band energies (12 atoms, 3×3×3 k-mesh, bands at 73 k-points): 13 s on 16 vCPUs (AMD EPYC).", "Our DFT code, r²SCAN single point with band energies, 2 runs (12 atoms, 3×3×3 k-mesh): 17 s (bands at 23 k-points) and 18 s (bands at 32 k-points) on 4 vCPUs (AMD EPYC).", "Our DFT code, HSE06 single point with band energies, 2 runs (12 atoms, 3×3×3 k-mesh): 82 s (bands at 1 k-point) and 2.7 min (bands at 3 k-points) on 16 vCPUs (AMD EPYC).", "Our DFT code, r²SCAN single point with band energies (12 atoms, 4×4×4 k-mesh, bands at 4 k-points): 11 s on 4 vCPUs (AMD EPYC).", "Our DFT code, r²SCAN DFPT Γ-point phonons, permittivity and Born charges with their ground state (12 atoms, 36 k-points, further k-points of its own for the field's response): 73 s on 16 vCPUs (AMD EPYC).", "pydefect, finite-size charge corrections, 9 runs: 2 to 3 s each on 4 vCPUs, summing to 19 s.", "Its runs, timed or not, include those on the perfect crystal, and the semilocal search for the defect's structures."]}}